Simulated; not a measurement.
{"formula": "CoSnO3", "space_group": "R-3", "property": "lattice thermal conductivity", "of": {"temperature_K": 600}, "method": {"name": "the phonons' Boltzmann equation with three-phonon, four-phonon and isotope scattering but none by spins, and wave-like tunnelling between branches, on forces from r²SCAN+U", "program": "The DFT code, phono3py 4.13 and FourPhonon 1.3, with our own scripts for the force constants", "known_error": "In our test of r²SCAN near 300 K on 44 crystals that are bonded in three dimensions, it lay typically 13% above single crystals' measured values and 50% above polycrystals', and one in ten was off by a factor of 2. None of those was a metal or a magnet, or held hydrogen."}, "notes": ["The crystal is taken as perfectly ordered, and any mixing of its elements on one kind of site, as in a solid solution, would usually lower the conductivity, and greatly if their masses differ widely.", "The conductivity is a mean over directions, for the perfect lattice as it is at 0 K, whether or not that survives to this temperature.", "The force constants were fitted to the forces in 70 randomly displaced supercells, with Born charges found by perturbation theory with PBEsol+U, on the crystal as relaxed in that, with a U of 3.32 eV on Co.", "The forces are those of the antiferromagnetic state that was calculated, at 0 K. Heat that the spins carry is left out, and so is their scattering of phonons. That scattering would lower the lattice's part, above all where the spins are disordered. In our test at 300 K, MnF₂, MnO and MnTe, and NiO and Fe₂O₃ with a U, came out at 0.7 to 1.4 times their measured conductivities, but Cr₂O₃ at 3.4 times.", "The strongest bonds set the cubic forces' share, which says little of a loosely held atom.", "The carriers' medians are weighted by the heat that each mode carries, and that of the free path needn't be the product of the other two. These medians follow whichever modes still carry the heat, so more scattering can raise them.", "Branches are counted from the lowest at each wavevector.", "The phonons' mesh has 1,089 wavevectors, and a listed mode's share of the heat is that of all its equivalent wavevectors together. The modes nearest Γ also stand for the longer waves that the mesh misses, so their shares, and those of the lowest frequencies, depend on the mesh.", "Tunnelling between branches is in the conductivity, and is left out of the shares of the heat and of the medians.", "The heat capacity and the diffusivity too are the vibrations' alone.", "Wavevectors q are in the reciprocal axes of the conventional cell.", "The values leave out spin–orbit coupling.", "The remaining notes are on the crystal's structure and ground state.", "In our tests on oxides, the gap in r²SCAN with a U missed measured ones by 0.5 eV on average, and was about as often too wide as too narrow.", "r²SCAN+U can choose the wrong magnetic order, or give one to a crystal that really has none."], "structure": {"cell": {"a": 5.306, "c": 14.064}, "sites": [["Co", "6c", 0, 0, 0.1398], ["Sn", "6c", 0, 0, 0.3518], ["O", "18f", 0.0079, 0.3046, 0.2517]], "relaxed_in": "r²SCAN+U (U = 2.3 eV on Co)", "starting_structure": "a calculated one from the Materials Project"}, "values": {"conductivity_W_per_m_K": 5.1, "conductivity_by_axis_W_per_m_K": {"a": 5.3, "b": 5.3, "c": 4.7}, "isotopically_pure_conductivity_W_per_m_K": 5.1, "conductivity_in_100_nm_grains_W_per_m_K": 3.6, "conductivity_by_axis_within_one_100_nm_grain_W_per_m_K": {"a": 3.8, "b": 3.8, "c": 3.2}, "frequency_below_which_heat_is_carried_in_100_nm_grains_cm-1": {"50%": 85, "90%": 223}, "percent_of_heat_by_the_lowest_three_branches_in_100_nm_grains": 74, "lattice_thermal_diffusivity_mm2_per_s": 1.5, "isochoric_heat_capacity_MJ_per_m3_K": 3.38, "heat_carriers": {"median_free_path_nm": 32, "median_speed_km_per_s": 3.2, "median_lifetime_ps": 7.7, "percent_of_heat_capacity_that_carries_half_the_heat": 0.52}, "frequency_below_which_heat_is_carried_cm-1": {"50%": 65, "90%": 193}, "percent_of_heat_by_frequency_cm-1": {"0 to 50": 40, "50 to 100": 37, "100 to 150": 8, "150 to 200": 7, "200 to 250": 4, "250 to 300": 1, "over 300": 4}, "percent_of_heat_by_branch": {"1": 16, "2": 42, "3": 24, "4": 2, "5": 1, "6": 2, "7 to 30": 13}, "modes_that_carry_the_most_heat": [{"branch": 3, "at": "q = (1/11, 0, 0)", "equivalent_wavevectors": 6, "frequency_cm-1": 45, "speed_km_per_s": 6.8, "lifetime_ps": 24, "percent_of_heat": 7.6}, {"branch": 2, "at": "q = (1/11, 0, 0)", "equivalent_wavevectors": 6, "frequency_cm-1": 23, "speed_km_per_s": 3.5, "lifetime_ps": 78, "percent_of_heat": 6.4}, {"branch": 2, "at": "q = (1/11, 0, 1/3)", "equivalent_wavevectors": 6, "frequency_cm-1": 36, "speed_km_per_s": 3.4, "lifetime_ps": 65, "percent_of_heat": 5.4}, {"branch": 2, "at": "q = (0, 1/11, 1/3)", "equivalent_wavevectors": 6, "frequency_cm-1": 36, "speed_km_per_s": 3.4, "lifetime_ps": 50, "percent_of_heat": 4.1}, {"branch": 3, "at": "q = (0, 0, 1/3)", "equivalent_wavevectors": 2, "frequency_cm-1": 46, "speed_km_per_s": 5.7, "lifetime_ps": 31, "percent_of_heat": 3.2}, {"branch": 3, "at": "q = (1/11, 0, 1/3)", "equivalent_wavevectors": 6, "frequency_cm-1": 62, "speed_km_per_s": 5.9, "lifetime_ps": 7.7, "percent_of_heat": 1.9}, {"branch": 3, "at": "q = (1/11, 1/11, 0)", "equivalent_wavevectors": 6, "frequency_cm-1": 78, "speed_km_per_s": 6.5, "lifetime_ps": 7.9, "percent_of_heat": 1.9}, {"branch": 2, "at": "q = (1/11, 1/11, 0)", "equivalent_wavevectors": 6, "frequency_cm-1": 39, "speed_km_per_s": 3.4, "lifetime_ps": 28, "percent_of_heat": 1.8}], "heat_capacity_weighted_anharmonic_linewidth_percent_of_frequency": 3.6, "cubic_forces_at_classical_thermal_displacements_percent_of_harmonic": 20, "four_phonon_percent_of_heat_carrying_phonons_scattering": 10, "tunnelling_percent_of_conductivity": 9}, "ground_state": {"method": "r²SCAN+U", "program": "dft", "energy_above_hull_meV_per_atom": 26, "magnetic_order": "antiferromagnetic"}, "notes_on_the_results": {"notes": ["The conductivity would be 11% higher without four-phonon scattering, and unchanged in the relaxation-time approximation.", "Our own correction for the longest sound waves, which phono3py's mesh samples poorly, gives 13% of the conductivity.", "The grains' walls are taken to scatter every phonon. The conductivity in grains includes 0.45 W/(m K) of tunnelling, which was calculated again with the walls' scattering added to the modes' widths. The values by axis within one grain include tunnelling.", "Tunnelling isn't calculated again for the mean values without four-phonon scattering and with one isotope of each element, but is held at 0.45 W/(m K).", "By the fitted force constants, the lowest optical mode at Γ is 139 cm⁻¹, moving the atoms mostly along c, with 61% of its kinetic energy on Sn and 37% on Co; and the lowest mode of the waves that double the cell, at q = (0, 0, 3/2), is 81 cm⁻¹, moving the atoms mostly perpendicular to c, with 72% of its kinetic energy on Sn and 19% on O. A mode can be low because its atoms are heavy, so these shares needn't show which atom is held most loosely.", "A separate calculation of its harmonic spectrum, by frozen waves, found no imaginary mode at its own wavevectors."]}, "run_times": {"this_property": ["Drawing of randomly displaced supercells: 2 s on 4 vCPUs (Intel Xeon).", "r²SCAN+U single point, 74 runs (spin-polarised): from 17 s (60 atoms, 6 k-points) to 2.0 min (100 atoms, 3 k-points) on 16 vCPUs, summing to 67 min.", "PBEsol+U single point, 4 runs (20 atoms, spin-polarised): from 8 s to 10 s (both of those: 32 k-points, light settings) on 4 vCPUs (AMD EPYC), summing to 38 s.", "PBEsol+U single point (20 atoms, 196 k-points, spin-polarised): 11 s on 16 vCPUs (AMD EPYC).", "PBEsol+U search for the lowest filling of the orbitals, 2 runs (20 atoms, 16 k-points, spin-polarised, light settings): 3 to 26 s each on 4 vCPUs (AMD EPYC).", "PBEsol+U relaxation (20 atoms, 49 k-points, spin-polarised, 6 steps): 9 s on 16 vCPUs (AMD EPYC).", "PBEsol+U single point with band energies, 2 runs (20 atoms, 196 k-points, spin-polarised): 7 s (bands at 6 k-points) and 13 s (bands at 46 k-points) on 16 vCPUs (AMD EPYC).", "PBEsol+U DFPT permittivity and Born charges with their ground state (20 atoms, 108 k-points, 256-point k-mesh for the field's response in a reduced basis, spin-polarised): 4.5 min on 32 vCPUs (AMD EPYC).", "phono3py and FourPhonon, phonon Boltzmann transport with three-phonon scattering and randomly sampled four-phonon processes, after a fit of force constants to given forces (10 atoms, 1,089 three-phonon q-points): 3.9 min on 16 vCPUs (Intel Xeon).", "Together these used 22 vCPU-hours."]}}